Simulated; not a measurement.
{"formula": "Nb3Si", "space_group": "I-4", "property": "dilute substitutional solute", "of": {"solute": "Ba"}, "method": {"name": "r²SCAN supercell, relaxed in a fixed cell and corrected for its strain", "program": "dft", "known_error": "In pure non-magnetic metals, plain r²SCAN missed 22 measured heats of solution by 0.13 eV on average and up to 0.5, 32 changes of volume by 0.6 Å³ and up to 3.8, with transition metals' the worst, and 18 bindings with a vacancy by 0.07 eV and up to 0.2, and all three heats at saturation were 0.3 to 0.7 eV too high; no compound was checked."}, "notes": ["One atom of Ba took the place of one of Nb or Si in a supercell of 48 atoms that repeats every 10.3 Å, and the atoms were relaxed in the fixed cell. Each of four unlike sites was calculated.", "An element's sites are numbered in the order in which the structure lists them."], "caution": "The crystal's structure or ground state is in some doubt; see the notes after the results.", "values": {"heat_of_solution_from_its_element_eV": null, "heat_of_solution_at_saturation_eV": null, "change_of_volume_Å3_per_solute_atom": null}, "structure": {"cell": {"a": 10.292, "c": 5.147}, "sites": [["Nb", "8g", 0.014, 0.143, 0.2356], ["Nb", "8g", 0.0822, 0.5968, 0.0124], ["Nb", "8g", 0.1926, 0.7165, 0.4961], ["Si", "8g", 0.0263, 0.2086, 0.7323]], "relaxed_in": "r²SCAN", "starting_structure": "a calculated one from the Materials Project"}, "ground_state": {"method": "r²SCAN", "program": "dft", "energy_above_hull_meV_per_atom": 47, "magnetic_order": "none"}, "notes_on_the_results": {"notes": ["With the Ba on Nb3, a check fails. One Si lies 5.7 Å away, about as far as the supercell reaches, yet its bond to one Nb, which is 5.1 Å from the defect, goes from 2.90 to 3.16 Å. So the distortion may be that of the defect and its copies together, and a lone one's may differ. So the numbers below are only as calculated, and none counts as a value.", "Its heat of solution on Nb2 is 4.35 eV, counted from bcc Ba (space group Im-3m). By these energies the host lies above a mixture of other phases, and so can't grow in equilibrium. The conditions that those would set stand in for its growth, with a chemical potential, counted from the element at 0 K, of 0.00 eV for Nb. The heat would be 4.47 eV on Nb3, 5.02 eV on Nb1 and 5.36 eV on Si. None of the compounds of Ba that were calculated would form first in that growth, so the heat at saturation is the same. The higher the heat at saturation, the less dissolves. The host lies 47 meV per atom above its competing phases of other formulas, and is taken as level with them for the chemical potentials, which is a convention: setting them by the host and some of those phases could move a heat by many times that much.", "With the Ba on Nb2, relaxing moves the nearest atoms: 2 Si by 0.07 to 0.18 Å outwards; 6 Nb by 0.06 to 0.23 Å outwards. The Ba ends 0.35 Å off the site, and as nearest neighbours has 6 Nb at 2.66 to 3.24 Å and 2 Si at 2.94 to 2.98 Å. By the cell's stress and the host's bulk modulus, each atom of Ba would swell the crystal by 11.4 Å³, or 67% of a mean atom's volume. For the fixed cell's strain, 0.06 eV has been taken off its energy there. For a large misfit, larger cells changed the heats by up to 0.2 eV in our three tests, and may change them by more. This state has no moments, and no run started with one on the solute.", "On Nb1 the Ba would change the volume by +13.0 Å³, and has 7 Nb at 2.79 to 3.33 Å and 4 Si at 2.86 to 2.93 Å. On Si it would change the volume by +11.8 Å³, and has 9 Nb at 2.72 to 3.24 Å.", "No site between the atoms was calculated. Each cell was relaxed again after the Ba had been pushed 0.3 Å off its place, so that no symmetry could hold it. That gained no more than 0.02 eV. A lower form may still have been missed. Zero-point motion and the entropy of vibrations are left out.", "The remaining notes are on the crystal's structure and ground state.", "Another structure of this formula, a measured one (COD 2106741) in space group P4_2/n, lies 36 meV per atom below the crystal."]}, "run_times": {"this_property": ["Choice of a supercell: 2 s on 16 vCPUs (AMD EPYC).", "r²SCAN single point (16 atoms, 600 k-points): 64 s on 16 vCPUs (AMD EPYC).", "r²SCAN single point, 10 runs: from 50 s (16 atoms, 600 k-points) to 3.7 min (48 atoms, 200 k-points) on 16 vCPUs (AMD EPYC), summing to 21 min.", "r²SCAN relaxation in a fixed cell, 12 runs (48 atoms, 3×3×3 k-mesh): from 46 s (5 steps) to 1.9 min (9 steps) on 16 vCPUs (AMD EPYC), summing to 15 min.", "Together these used 9.7 vCPU-hours.", "Its runs, timed or not, include those on the perfect crystal, but not any shared ones behind its elements' energies and its competing phases."]}}